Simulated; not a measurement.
{"formula": "K2CoCl4F2", "space_group": "C2/m", "property": "electric field gradients and quadrupole couplings", "method": {"name": "r²SCAN+U (U = 2.3 eV on Co)", "program": "dft", "known_error": "In our tests on 74 crystals, none a known magnet or with a U, 83 quadrupole couplings lay typically 10% from the measured ones, but small ones can be far off, and in four salts with nearly degenerate d orbitals Fe's Mössbauer splittings were mostly 1.6 to 3 times too large."}, "notes": ["The gradients are for atoms at rest. Vzz is the tensor's principal value of largest size. A coupling is the size of eQVzz/h, for the isotope's tabulated quadrupole moment Q (Stone, IAEA, INDC(NDS)-0833, 2021).", "The gradients are those of the magnetic state, whose order, uneven filling of the orbitals or slight distortion can give a site a gradient or an asymmetry that the structure's symmetry forbids. Where it makes a site's atoms differ, the largest is given. An NQR line leaves out the hyperfine field of that order, which would split it.", "The remaining notes are on the crystal's structure and ground state.", "In our tests on five chlorides and bromides, the gap in r²SCAN with a U was up to 1.5 eV too narrow. We have tested no fluoride, whose gap may be several eV too narrow.", "r²SCAN+U can choose the wrong magnetic order, or give one to a crystal that really has none."], "caution": "Some of these results are doubtful; see the notes after them.", "values": {"sites": {"K": {"Vzz_1e21_V_per_m2": -0.84, "asymmetry": 0.9, "isotope": "39K", "quadrupole_coupling_size_MHz": 1.23, "highest_NQR_line_MHz": 0.692}, "Co": {"Vzz_1e21_V_per_m2": -14.4, "asymmetry": 0.32, "isotope": "59Co", "quadrupole_coupling_size_MHz": 147, "highest_NQR_line_MHz": 31.1}, "Cl": {"Vzz_1e21_V_per_m2": 23.5, "asymmetry": 0.04, "Vzz_axis": "towards a neighbouring Co", "isotope": "35Cl", "quadrupole_coupling_size_MHz": 46.5, "highest_NQR_line_MHz": 23.2}, "F": {"Vzz_1e21_V_per_m2": 17.5, "asymmetry": 0.27}}}, "structure": {"cell": {"a": 11.107, "b": 6.725, "c": 6.709, "beta": 126.46}, "sites": [["K", "4i", 0.249, 0, 0.7935], ["Co", "2a", 0, 0, 0], ["Cl", "8j", 0.0289, 0.238, 0.2619], ["F", "4i", 0.1965, 0, 0.1431]], "relaxed_in": "r²SCAN+U (U = 2.3 eV on Co)", "starting_structure": "a calculated one from the Alexandria database"}, "ground_state": {"method": "r²SCAN+U", "program": "dft", "energy_above_hull_meV_per_atom": 123, "magnetic_order": "antiferromagnetic"}, "notes_on_the_results": {"notes": ["Among the atoms of Cl, Vzz lies along 2 different directions.", "By Löwdin's projections, Cl's p orbital along the axis of Vzz holds 1.56 electrons, and the two across it 1.96 each on average. These counts move charge from anions to cations, so they compare only between sites with like neighbours, and to about 0.03 electron. In our tests such counts followed large changes of a gradient, but not always those of about 10%.", "Where the asymmetry is near 1, Vzz's sign and axis say little.", "The remaining notes are on the crystal's structure and ground state.", "The electrons with a U may settle in several states, and this is the lowest that a search found in this cell."]}, "run_times": {"this_property": ["r²SCAN+U single point with electric field gradients (18 atoms, 96 k-points, spin-polarised): 14 s on 16 vCPUs (AMD EPYC).", "r²SCAN+U single point (18 atoms, 96 k-points, spin-polarised): 19 s on 16 vCPUs (AMD EPYC).", "Together these used 8.8 vCPU-minutes."]}}